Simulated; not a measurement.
{"formula": "FeRuRh4", "space_group": "Pmmm", "property": "relaxed structure and formation energy", "method": {"name": "r²SCAN", "program": "dft", "known_error": "On magnetic metals in our tests, it missed measured formation enthalpies by 0.08 eV per atom and volumes by 2% on average. Its competing phases and elements may have used any of our builds. Put on one zero, their energies agreed within 0.13 meV per atom in nine of ten, but about one magnetic run in fifty ended in another state."}, "notes": ["A learned potential took the relaxation's first steps, and DFT finished it. No distortion of lower symmetry was looked for, except any that an order of spins or orbitals brings, so the crystal may be unstable against one.", "The hull is built from a list of measured and predicted phases of these elements, in the same method. Most of those were relaxed by a learned potential and then loosely by DFT, which in a few left the potential's cell as it was.", "In our tests the cohesive energies of 22 transition metals missed by 0.4 eV per atom on average, and a compound carries its elements' errors in proportion.", "The states at the Fermi level are averaged over about 0.1 eV.", "A label such as Rh1 counts that element's sites, in the structure's order.", "The formation energy is relative to ferromagnetic bcc Fe, hcp Ru and fcc Rh.", "Our list of phases has no other structure of this formula, so none was compared.", "r²SCAN puts the magnetic metals Cr, Fe and Co too low in energy beside many of their compounds, so one that has been made can seem unstable, most of all where that element is among its competing phases. In our tests, the formation energies of CoSb, Co₂P, Zr₂Co, HfCo₂, FeGe, FeSi and Cr₃Si lay about 0.1 to 0.2 eV per atom above measured ones, but those of Pt's alloys with Cr or Fe (CrPt₃, FePt, FePt₃ and Fe₃Pt) lay about as far below.", "A non-collinear magnetic order, of which none was calculated, may be lower.", "r²SCAN can give a metal moments that are too large, or that the real one lacks, and can choose the wrong order."], "structure": {"cell": {"a": 2.686, "b": 3.745, "c": 8.059}, "sites": [["Fe", "1a", 0, 0, 0], ["Ru", "1h", 0.5, 0.5, 0.5], ["Rh", "2q", 0, 0, 0.3351], ["Rh", "2t", 0.5, 0.5, 0.1625]], "relaxed_in": "r²SCAN", "before_relaxation": {"source": "a calculated one from the Alexandria database", "space_group": "Pmmm", "cell": {"a": 2.706, "b": 3.781, "c": 8.117}, "sites": [["Fe", "1a", 0, 0, 0], ["Ru", "1h", 0.5, 0.5, 0.5], ["Rh", "2q", 0, 0, 0.3338], ["Rh", "2t", 0.5, 0.5, 0.162]]}}, "values": {"formation_energy_eV_per_atom": -0.005, "energy_above_hull_meV_per_atom": 78, "cohesive_energy_eV_per_atom": 5.46, "band_gap_eV": 0.0, "states_at_fermi_level_per_eV_per_atom": 1.04, "unenhanced_sommerfeld_coefficient_mJ_per_K2_per_mol_of_atoms": 2.45, "density_g_per_cm3": 11.65, "volume_Å3_per_atom": 13.51, "magnetic_order": "antiferromagnetic", "kind_of_order_is_decided_in_this_method": true, "net_moment_μB_per_formula_unit": 0.0, "dimensions_of_bonding": 3, "is_polar": false, "nearest_neighbours_Å": {"Rh–Rh": 2.62, "Fe–Rh": 2.65, "Ru–Rh": 2.66}, "neighbours": {"Fe": "10 Rh (8 at 2.65 and 2 at 2.70 Å) and 2 Fe at 2.69 Å [cuboctahedron]", "Ru": "10 Rh (8 at 2.66 and 2 at 2.72 Å) and 2 Ru at 2.69 Å [cuboctahedron]", "Rh1": "7 Rh (1 at 2.66 and 6 at 2.69 Å), 4 Ru at 2.66 Å and 1 Fe at 2.70 Å [cuboctahedron]", "Rh2": "7 Rh (1 at 2.62 and 6 at 2.69 Å), 4 Fe at 2.65 Å and 1 Ru at 2.72 Å [cuboctahedron]"}, "lowest_mixture_of_other_formulas": [{"formula": "FeRh7", "space_group": "Fm-3m", "share_of_atoms": 0.444, "formation_energy_eV_per_atom": -0.065, "structure_is_from": "Alexandria"}, {"formula": "RuRh", "space_group": "P-3m1", "share_of_atoms": 0.333, "formation_energy_eV_per_atom": -0.008, "structure_is_from": "Alexandria"}, {"formula": "FeRh", "space_group": "Pm-3m", "share_of_atoms": 0.222, "formation_energy_eV_per_atom": -0.235, "structure_is_from": "the Materials Project"}], "energy_above_that_mixture_meV_per_atom": 78}, "run_times": {"relaxation_and_ground_state": ["The learned potential PET-OMat, first guess at the structure, which DFT may not use (6 atoms): 8 s on 4 vCPUs (AMD EPYC).", "r²SCAN single point, 7 runs (6 atoms): from 10 s (528 k-points, light settings) to 34 s (1,050 k-points, spin-polarised) on 4 vCPUs (AMD EPYC), summing to 2.1 min.", "r²SCAN single point, 14 runs (spin-polarised): from 7 s (12 atoms, 288 k-points, light settings) to 58 s (24 atoms, 336 k-points) on 16 vCPUs, summing to 4.9 min.", "r²SCAN relaxation, 3 runs (spin-polarised): from 15 s (6 atoms, 480 k-points, 6 steps) to 47 s (24 atoms, 120 k-points, 6 steps) on 16 vCPUs (AMD EPYC), summing to 79 s.", "r²SCAN single point with band energies (24 atoms, 336 k-points, bands at 144 k-points, spin-polarised): 1.8 min on 16 vCPUs (AMD EPYC).", "Together these used 2.3 vCPU-hours."]}}